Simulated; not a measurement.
{"material": "amorphous C₅₂Si₂₅H₂₃ at 2.574 g/cm³", "family": "covalent amorphous films", "design": {"base": "C", "second": "Si", "second_percent": 25, "third": "H", "third_percent": 23, "fourth": null, "fourth_percent": 0, "packing": 102}, "nominal_atomic_percent": {"C": 52.0, "H": 23.0, "Si": 25.0}, "method": "One cell of this glass, which learned potentials quenched from the melt and DFT then relaxed. One cell's values scatter about the glass's. Springs hindered gas molecules from forming while it was hot, and where there is Si they also hinder any O from bonding to C or H. The density is an input. So fast a quench leaves far more dangling bonds than a real film has, and the composition may really crystallise or unmix. VASP then calculated the cells in r²SCAN+rVV10 at one k-point, without spin. A cell counts as relaxed if no force is over 0.15 eV/Å. A learned potential proposes how the ions follow a strain or a field, and directions in which it slides are pinned. That can leave one cell's modulus a fifth too high. The moduli are Voigt's averages, an upper bound. Neighbours are counted within 0.4 Å of the sum of their covalent radii but not across four-membered rings, and their means are over the atoms other than hydrogen. The mean bond length averages each kind of bond's median, and leaves out bonds to hydrogen. The formation energy is from the elements' crystals and molecules, whose runs had their own cutoff and k-meshes, with no correction. The electrons' responses are plain r²SCAN's. The spectrum is of independent electrons on a finer mesh, with the empty bands raised by HSE06's shift. The index is at 633 nm, from ε∞ in a finite field, with that spectrum's dispersion. A defect's absorption can pull a cell's index below √ε∞.", "check_against_measurements": {"summary": "Against measurements on deposited films, at their measured densities, this method's mean error, and its root-mean-square error in a change, were: Young's modulus 15% high and 31% (9 cases, and 4 with no value); index 31% high and 76% (10 cases, and 7 with no value); dielectric constant κ 4% low and 23% (13 cases, and 1 with no value). Over amorphous materials of all sorts, they were 1% high and 2% for 50 bond lengths, and 1% high and 13% for 53 coordination numbers. The index did no better than predicting no change. No formation energy or thermal conductivity was compared.", "properties": {"Young's modulus": {"bar": "missed, with an error in a change of 31%, against a bar of 22% and 143% for predicting no change", "least_change_taken_as_resolved": "37%"}, "dielectric constant κ": {"bar": "missed, with an error in a change of 23%, against a bar of 15% and 40% for predicting no change", "least_change_taken_as_resolved": "27%"}, "mean bond length": {"bar": "missed, with an error in a change of 2.7% among films, against a bar of 2% and 22% for predicting no change", "least_change_taken_as_resolved": "4%"}, "mean coordination number": {"bar": "missed, with an error in a change of 13% (15% among films), against a bar of 10% and 69% for predicting no change", "least_change_taken_as_resolved": "17%"}}, "failed": {"refractive index": "an error in a change of 76%, against a bar of 3.5% and 18% for predicting no change"}}, "atoms_in_the_cell": {"C": 63, "H": 28, "Si": 31}, "density_g_per_cm3": 2.574, "youngs_modulus_gpa": 242.27, "mean_coordination": 3.766, "mean_bond_length_angstrom": 1.779, "formation_energy_ev_per_atom": 0.183, "pressure_gpa": 7.396, "bulk_modulus_gpa": 164.064, "shear_modulus_gpa": 96.608, "hse06_gap_between_levels_at_gamma_ev": 0.683, "failures": ["It gave no response to a field. Its ε∞ was very uneven or far too large, as a level in the gap can make it, and is left out."], "structure_from_the_learned_potential": {"cubic_cell_side_angstrom": 10.222, "positions_angstrom": {"C": [[3.491, 1.005, 3.862], [1.441, 7.964, 0.549], [0.892, 0.252, 1.754], [1.037, 5.007, 9.902], [6.219, 6.003, 4.81], [1.163, 8.117, 1.996], [5.044, 8.661, 4.656], [9.446, 3.736, 4.182], [4.481, 4.396, 1.492], [1.75, 0.342, 7.933], [8.925, 3.0, 8.259], [6.858, 0.562, 4.7], [8.842, 5.658, 6.183], [6.388, 5.749, 7.905], [9.646, 2.822, 7.003], [0.626, 7.848, 4.866], [7.318, 1.07, 7.878], [8.119, 1.05, 3.954], [2.007, 1.541, 8.609], [0.824, 1.429, 2.51], [1.985, 3.897, 10.191], [0.547, 9.271, 2.415], [2.023, 3.571, 2.9], [2.333, 2.783, 7.805], [8.262, 5.231, 2.512], [4.678, 1.143, 6.605], [7.988, 8.303, 3.557], [3.206, 6.247, 3.687], [9.979, 7.818, 8.12], [7.3, 8.225, 6.555], [1.329, 0.347, 6.505], [6.857, 3.311, 6.063], [8.685, 0.316, 7.7], [3.579, 6.549, 6.576], [1.73, 2.664, 0.591], [6.553, 0.189, 8.858], [1.627, 9.248, 10.013], [4.661, 8.612, 7.94], [7.658, 8.025, 9.522], [5.518, 9.514, 8.804], [0.86, 5.217, 8.341], [5.937, 6.965, 2.275], [7.132, 4.316, 2.02], [4.927, 3.24, 2.387], [1.805, 1.482, 10.029], [9.49, 0.626, 4.55], [1.631, 9.317, 8.625], [1.374, 4.753, 5.599], [8.601, 0.631, 0.399], [1.468, 2.567, 1.979], [3.461, 5.971, 9.174], [7.379, 8.839, 0.336], [9.379, 4.475, 3.06], [6.275, 3.535, 3.045], [4.829, 3.273, 8.403], [7.64, 2.477, 8.558], [5.614, 9.979, 2.055], [4.114, 3.767, 5.223], [0.541, 1.272, 3.946], [6.208, 0.754, 1.057], [7.203, 0.106, 0.05], [1.522, 0.249, 0.473], [1.243, 8.122, 7.811]], "H": [[5.291, 9.177, 9.812], [4.214, 3.93, 0.554], [4.588, 0.71, 7.592], [0.462, 7.56, 0.225], [4.225, 0.452, 5.911], [9.389, 0.081, 10.129], [3.043, 0.651, 2.924], [8.647, 5.785, 1.64], [9.377, 3.604, 9.036], [0.098, 4.923, 0.229], [6.361, 8.511, 7.04], [6.734, 1.561, 1.56], [4.911, 2.293, 8.888], [7.555, 3.596, 1.306], [4.983, 2.355, 1.767], [9.934, 7.836, 9.209], [5.407, 1.214, 0.482], [8.795, 1.695, 0.296], [8.147, 2.128, 3.88], [7.386, 2.51, 9.614], [4.71, 9.529, 1.61], [8.621, 5.628, 9.05], [9.326, 0.617, 8.529], [3.703, 8.67, 8.484], [6.733, 2.575, 3.237], [8.741, 0.4, 1.447], [8.07, 0.726, 2.916], [10.221, 4.451, 2.376]], "Si": [[2.013, 1.183, 5.011], [6.796, 8.54, 2.03], [3.63, 2.834, 3.663], [8.603, 3.821, 5.802], [9.593, 6.061, 7.818], [0.103, 6.054, 5.062], [1.526, 7.036, 3.406], [5.89, 4.193, 4.773], [6.413, 3.871, 7.799], [2.2, 6.491, 7.88], [3.934, 8.381, 6.147], [4.739, 6.641, 8.033], [7.372, 6.537, 3.445], [8.404, 8.737, 7.9], [1.63, 8.767, 6.092], [4.898, 7.024, 3.806], [3.11, 5.327, 5.307], [7.167, 6.256, 9.504], [2.914, 5.115, 2.209], [1.007, 3.813, 7.158], [6.915, 8.953, 4.951], [2.296, 6.274, 0.36], [5.141, 0.113, 3.806], [3.887, 2.754, 6.795], [9.711, 9.032, 3.924], [7.147, 6.419, 6.339], [9.779, 0.972, 6.386], [6.467, 1.472, 6.237], [1.0, 3.351, 4.408], [5.95, 5.505, 1.18], [3.292, 4.089, 8.958]]}}, "structure_relaxed_by_dft": {"cubic_cell_side_angstrom": 10.222, "positions_angstrom": {"C": [[3.483, 1.04, 3.882], [1.407, 7.977, 0.536], [0.842, 0.254, 1.733], [1.052, 5.007, 9.847], [6.197, 6.02, 4.822], [1.11, 8.11, 1.984], [5.027, 8.675, 4.669], [9.45, 3.701, 4.085], [4.522, 4.413, 1.463], [1.704, 0.325, 7.927], [9.012, 3.205, 8.241], [6.85, 0.586, 4.691], [8.852, 5.636, 6.092], [6.457, 5.779, 7.929], [9.665, 2.853, 6.902], [0.65, 7.855, 4.842], [7.357, 1.135, 7.92], [8.115, 1.036, 3.933], [1.98, 1.524, 8.595], [0.82, 1.403, 2.509], [2.084, 3.951, 0.1], [0.532, 9.257, 2.418], [2.042, 3.55, 2.889], [2.345, 2.766, 7.796], [8.281, 5.252, 2.483], [4.704, 1.139, 6.601], [7.983, 8.316, 3.559], [3.192, 6.215, 3.614], [9.903, 7.646, 8.145], [7.316, 8.235, 6.555], [1.302, 0.323, 6.493], [6.866, 3.337, 6.047], [8.705, 0.328, 7.76], [3.608, 6.551, 6.562], [1.732, 2.647, 0.607], [6.544, 0.268, 8.875], [1.542, 9.246, 9.996], [4.661, 8.642, 7.953], [7.653, 8.055, 9.552], [5.503, 9.58, 8.796], [0.91, 5.166, 8.294], [5.939, 6.986, 2.294], [7.154, 4.333, 2.003], [4.953, 3.269, 2.384], [1.747, 1.486, 10.009], [9.476, 0.624, 4.553], [1.542, 9.292, 8.611], [1.404, 4.772, 5.584], [8.555, 0.68, 0.433], [1.491, 2.53, 1.976], [3.47, 6.001, 9.17], [7.347, 8.885, 0.344], [9.403, 4.462, 2.969], [6.303, 3.558, 3.039], [4.845, 3.326, 8.355], [7.662, 2.631, 8.558], [5.583, 9.999, 2.077], [4.118, 3.77, 5.216], [0.516, 1.212, 3.945], [6.156, 0.787, 1.076], [7.163, 0.161, 0.071], [1.447, 0.255, 0.448], [1.162, 8.058, 7.812]], "H": [[5.282, 9.237, 9.806], [4.349, 3.933, 0.505], [4.604, 0.718, 7.596], [0.444, 7.533, 0.212], [4.232, 0.456, 5.913], [9.341, 0.116, 10.172], [3.038, 0.683, 2.935], [8.638, 5.846, 1.619], [9.696, 3.201, 9.098], [0.093, 4.894, 0.146], [6.376, 8.48, 7.056], [6.673, 1.598, 1.587], [4.938, 2.348, 8.854], [7.562, 3.618, 1.269], [5.004, 2.382, 1.766], [9.862, 7.633, 9.244], [5.342, 1.227, 0.496], [8.756, 1.746, 0.326], [8.18, 2.116, 3.818], [7.496, 2.595, 9.634], [4.698, 9.506, 1.632], [8.525, 5.488, 9.626], [9.377, 0.631, 8.567], [3.7, 8.655, 8.503], [6.759, 2.594, 3.243], [8.689, 0.456, 1.486], [8.059, 0.66, 2.913], [0.009, 4.416, 2.263]], "Si": [[1.99, 1.177, 5.019], [6.785, 8.563, 2.058], [3.648, 2.87, 3.643], [8.614, 3.81, 5.726], [9.48, 5.75, 7.862], [0.118, 6.056, 5.048], [1.463, 6.939, 3.369], [5.896, 4.209, 4.774], [6.47, 3.892, 7.817], [2.204, 6.471, 7.851], [3.934, 8.391, 6.166], [4.764, 6.648, 8.041], [7.365, 6.538, 3.462], [8.422, 8.715, 7.924], [1.601, 8.74, 6.111], [4.869, 7.031, 3.803], [3.13, 5.337, 5.266], [7.21, 6.259, 9.565], [2.878, 5.035, 2.067], [1.039, 3.789, 7.109], [6.902, 8.966, 4.964], [2.242, 6.288, 0.313], [5.123, 0.13, 3.829], [3.91, 2.751, 6.796], [9.716, 9.005, 3.937], [7.182, 6.424, 6.329], [9.766, 1.0, 6.41], [6.494, 1.5, 6.252], [1.01, 3.428, 4.376], [5.951, 5.538, 1.19], [3.301, 4.091, 8.986]]}}, "run_times": ["melt and quenches on learned NEPs in LAMMPS, and an anneal on PET-MAD-S 1.6, 6 runs (121 to 123 atoms): 3,813 to 4,821 s each on 4 vCPUs (AMD EPYC, Intel Xeon).", "r²SCAN+rVV10 relaxation in VASP, 6 runs (121 to 123 atoms): 493 to 1,069 s each on 16 vCPUs (AMD EPYC).", "r²SCAN response to a field in VASP, with no result, 2 runs: 46 to 69 s each on 16 vCPUs (AMD EPYC, Intel Xeon).", "r²SCAN+rVV10 elastic constants in VASP, 6 runs (121 to 123 atoms): 758 to 1,373 s each on 16 vCPUs (AMD EPYC, Intel Xeon).", "HSE06 levels in VASP, 4 runs (121 to 122 atoms): 67 to 353 s each on 16 vCPUs (AMD EPYC, Intel Xeon).", "r²SCAN optical spectrum in VASP, 4 runs (121 to 122 atoms): 256 to 376 s each on 16 vCPUs (AMD EPYC, Intel Xeon).", "r²SCAN response to a field in VASP, 2 runs (121 to 122 atoms): 1,102 to 1,440 s each on 16 vCPUs (AMD EPYC).", "r²SCAN+rVV10 force constants in VASP, with no result: 509 s on 16 vCPUs (AMD EPYC).", "r²SCAN+rVV10 force constants in VASP (122 atoms): 579 s on 16 vCPUs (Intel Xeon)."]}